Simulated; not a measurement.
{"formula": "Li2Ti2CoRhSn2", "space_group": "P-4m2", "property": "relaxed structure and formation energy", "method": {"name": "r²SCAN", "program": "dft", "known_error": "On alloys and other crystals with few anions or none in our tests, it missed measured formation enthalpies by 0.05 eV per atom and volumes by 1.5% on average. Its competing phases and elements may have used any of our builds. Put on one zero, their energies agreed within 0.13 meV per atom in nine of ten, but about one magnetic run in fifty ended in another state."}, "notes": ["A learned potential took the relaxation's first steps, and DFT finished it. No distortion of lower symmetry was looked for, except any that an order of spins or orbitals brings, so the crystal may be unstable against one.", "The values with spin–orbit coupling rest on a further run, with no atom moved. All the others leave it out.", "The hull is built from a list of measured and predicted phases of these elements, in the same method. Most of those were relaxed by a learned potential and then loosely by DFT, which in a few left the potential's cell as it was.", "In our tests the cohesive energies of 22 transition metals missed by 0.4 eV per atom on average, and a compound carries its elements' errors in proportion.", "A label such as Li1 counts that element's sites, in the structure's order.", "Our list of phases has no other structure of this formula, so none was compared.", "r²SCAN puts the magnetic metals Cr, Fe and Co too low in energy beside many of their compounds, so one that has been made can seem unstable, most of all where that element is among its competing phases. In our tests, the formation energies of CoSb, Co₂P, Zr₂Co, HfCo₂, FeGe, FeSi and Cr₃Si lay about 0.1 to 0.2 eV per atom above measured ones, but those of Pt's alloys with Cr or Fe (CrPt₃, FePt, FePt₃ and Fe₃Pt) lay about as far below.", "In an intermetallic compound, boride, carbide or silicide of a transition metal, the gap in r²SCAN can be too wide as well as too narrow."], "values": {"formation_energy_eV_per_atom": -0.547, "energy_above_hull_meV_per_atom": 17, "cohesive_energy_eV_per_atom": 4.2, "band_gap_eV": 0.93, "gap_is_direct": false, "least_direct_gap_eV": 1.3, "density_g_per_cm3": 7.2, "volume_Å3_per_atom": 14.66, "magnetic_order": "none", "formation_energy_with_spin_orbit_eV_per_atom": -0.547, "band_gap_with_spin_orbit_eV": 0.93, "least_direct_gap_with_spin_orbit_eV": 1.28, "dimensions_of_bonding": 3, "is_polar": false, "nearest_neighbours_Å": {"Co–Sn": 2.64, "Li–Sn": 2.64, "Li–Ti": 2.65, "Ti–Rh": 2.69}, "neighbours": {"Li1": "4 Sn at 2.64 Å, 4 Ti at 2.65 Å, 4 Co at 3.08 Å and 2 Rh at 3.10 Å", "Li2": "4 Ti at 2.69 Å, 4 Sn at 2.70 Å, 4 Rh at 3.08 Å and 2 Co at 3.10 Å", "Ti": "4 Li (2 at 2.65 and 2 at 2.69 Å), 2 Co at 2.65 Å, 2 Rh at 2.69 Å and 6 Sn (1 at 3.00, 4 at 3.08 and 1 at 3.19 Å)", "Co": "4 Sn at 2.64 Å, 4 Ti at 2.65 Å and 6 Li (4 at 3.08 and 2 at 3.10 Å)", "Rh": "4 Ti at 2.69 Å, 4 Sn at 2.70 Å and 6 Li (4 at 3.08 and 2 at 3.10 Å)", "Sn": "4 Li (2 at 2.64 and 2 at 2.70 Å), 2 Co at 2.64 Å, 2 Rh at 2.70 Å and 6 Ti (1 at 3.00, 4 at 3.08 and 1 at 3.19 Å)"}, "lowest_mixture_of_other_formulas": [{"formula": "LiTiRhSn", "space_group": "F-43m", "share_of_atoms": 0.5, "formation_energy_eV_per_atom": -0.72, "structure_is_from": "our own calculations"}, {"formula": "Ti2Co3Sn", "space_group": "P-3m1", "share_of_atoms": 0.246, "formation_energy_eV_per_atom": -0.391, "structure_is_from": "Alexandria"}, {"formula": "Li13Sn5", "space_group": "P-3m1", "share_of_atoms": 0.173, "formation_energy_eV_per_atom": -0.439, "structure_is_from": "the Materials Project"}, {"formula": "Ti6Sn5", "space_group": "P6_3/mmc", "share_of_atoms": 0.077, "formation_energy_eV_per_atom": -0.397, "structure_is_from": "the Materials Project"}, {"formula": "Co2TiSn", "space_group": "Fm-3m", "share_of_atoms": 0.004, "formation_energy_eV_per_atom": -0.373, "structure_is_from": "the Materials Project"}], "energy_above_that_mixture_meV_per_atom": 17}, "structure": {"cell": {"a": 4.352, "c": 6.193}, "sites": [["Li", "1a", 0, 0, 0], ["Li", "1c", 0.5, 0.5, 0.5], ["Ti", "2g", 0, 0.5, 0.2435], ["Co", "1b", 0.5, 0.5, 0], ["Rh", "1d", 0, 0, 0.5], ["Sn", "2g", 0, 0.5, 0.7589]], "relaxed_in": "r²SCAN", "before_relaxation": {"source": "a calculated one from the Open Quantum Materials Database", "space_group": "P-4m2", "cell": {"a": 4.379, "c": 6.208}, "sites": [["Li", "1a", 0, 0, 0], ["Li", "1c", 0.5, 0.5, 0.5], ["Ti", "2g", 0, 0.5, 0.2438], ["Co", "1b", 0.5, 0.5, 0], ["Rh", "1d", 0, 0, 0.5], ["Sn", "2g", 0, 0.5, 0.7588]]}}, "notes_on_the_results": {"notes": ["The formation energy is relative to bcc Li, ω-Ti (lower in r²SCAN than its usual form), ferromagnetic fcc Co (lower in r²SCAN than its usual form), fcc Rh and grey Sn.", "No moments survive from a start with parallel spins.", "The band gap is indirect, from R to M. The least direct gap lies at a point near k = (0.21, 0, 0). Here k is in the reciprocal axes of the conventional cell."]}, "run_times": {"relaxation_and_ground_state": ["The learned potential PET-OMat, first guess at the structure, which DFT may not use (8 atoms): 11 s on 4 vCPUs (AMD EPYC).", "r²SCAN single point, 3 runs (8 atoms): from 7 s (96 k-points) to 15 s (72 k-points, spin-polarised) on 4 vCPUs (Intel Xeon), summing to 34 s.", "r²SCAN relaxation (8 atoms, 72 k-points, 5 steps): 16 s on 4 vCPUs (Intel Xeon).", "r²SCAN single point with band energies, 3 runs (8 atoms, 245 k-points): from 11 s (bands at 17 k-points) to 21 s (bands at 101 k-points) on 4 vCPUs (Intel Xeon), summing to 43 s.", "r²SCAN+SOC single point with band energies (8 atoms, 96 k-points, bands at 13 k-points): 22 s on 4 vCPUs (Intel Xeon).", "Together these used 8.4 vCPU-minutes."]}}